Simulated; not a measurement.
{"fragment": "SiH3N(CH3)2", "formula": "SiC2H9N", "covered_by": "Si*, 3 in the cell, or 2.6 a nm²", "face": "NiSi(111)", "about": "Part of a network of reactions for the thermal atomic layer deposition of NiSi on itself. The slab was cut from the crystal at rev-vdW-DF2's lattice (a = 5.156, b = 3.364, c = 5.600 Å), and is 8.2 Å thick, with its lowest 57% of atoms held and Ni and Si outermost. In rev-vdW-DF2 it had the lowest surface energy, by only 1 to 3%, of 39 endings of 9 low-index faces that aren't polar, each in its smallest cell, at chemical potentials midway between those of the film's equilibria with its two neighbouring solids. In rev-vdW-DF2's tests of this slab with Cl, CO and an adatom, a finer k-mesh than the energies' moved an energy of adsorption by up to 0.01 eV (0.8%), a wider cell (where the site was the same) by 0.009 eV (0.7%), and more held layers by 0.03 eV (2.3%), where the percentages are of those energies' mean size.", "method": "Plane-wave PAW DFT in our DFT code. rev-vdW-DF2 made the structures and vibrations, from starts that learned potentials proposed, and r²SCAN+rVV10, optB88-vdW and RPBE are single points on those structures. optB88-vdW is close kin to rev-vdW-DF2, so their agreement shows little. RPBE has no dispersion, so it binds large fragments too weakly, to the slab and to each other. A star marks what is adsorbed. Energies are electronic, with no zero-point energy unless they say so. PET-MAD ran with D3 dispersion. The slab is Ni42Si48, with its lowest 51 atoms held, in a cell of 1.16 nm² by 25 Å, with a dipole correction. Its k-mesh is 2×2 shifted for structures and 3×3 shifted for energies, which are extrapolated from a Gaussian smearing of 0.2 eV. Each energy had a search for lower electronic states. rev-vdW-DF2's also tested for a magnet, and the other methods have spin only where it found one. In a bond or a structure the slab's atoms are marked (s) and the layer's (l), and z is from the slab's highest atom under the layer alone. Atoms count as bonded within 1.22 times the sum of their covalent radii plus 0.1 Å, and hollows of different stacking aren't told apart. Wavenumbers are with the slab held still, so by the reduced mass the stretch of a bond to one of its atoms is too low, by up to about half where that atom is much the lighter. The layer is held still too, so the stretch of a heavy atom's bond to one of its light atoms can be several times too low. The layer serves as the surface. Its atoms stay near their places in the lowest arrangement found in which all touch the slab, and none of the slab's moves by over about 1.8 Å. Each energy is taken against that layer alone. Whatever the equation names is added to the whole layer. Whether such a layer would form, or last at a process's temperature, isn't tested here.", "the_layer_alone_in_rev-vdW-DF2": {"copies_by_their_bonds": {"Si to 2 Ni and 3 Si": 3}}, "known_errors": ["Against 9 binding energies of H, O and small molecules on Ru, Rh and Ir, derived from measurements, the mean absolute error was 0.33 eV (29% of the mean size) in rev-vdW-DF2, 0.49 (43%) in r²SCAN+rVV10, 0.33 (29%) in optB88-vdW and 0.29 (25%) in RPBE. In rev-vdW-DF2, all of them were too strong. RPBE's error is mostly that of NH₃ and two alkanes, which it binds too weakly or not at all. In rev-vdW-DF2, 7 differences between them of over 0.2 eV (0.61 on average) were 25% off, and 100% had the right sign. So rev-vdW-DF2 missed our pass mark (0.2 eV and 25%, with differences under 50% off and 85% right in sign). Trends between faces are barely tested. No measured case had a halogen, a precursor or a large ligand, or was on Mo or a compound.", "That check is of clean faces. Among spectators only two values were checked, water's binding among O on Ru and CO's barrier to burning among O on Rh (with 0.44 of a layer, against the measured 0.5), and the mean absolute error was 0.18 eV (20% of the mean size) in rev-vdW-DF2, 0.33 (37%) in r²SCAN+rVV10, 0.18 (21%) in optB88-vdW and 0.27 (30%) in RPBE. These are too few for a pass.", "A lower arrangement may exist. A fragment that is no step's reactant has seldom had such a start.", "Of 161 random states and tops on covered faces, a search twice as long from another seed found one lower by over 0.1 eV for 29 (18%), by 1.12 eV at most, and only a higher one for 25. It found one for 1 of the 2 that had none.", "In 14 random cases with no spin in the narrower cells, VASP's r²SCAN+rVV10 gave the saddles' heights over their two ends within 0.008 eV of this program's on average (1.0% of their mean size), and 0.04 eV at worst."], "search": "The learned potential PET-MAD relaxed 112 starts, and then 64 changes to the lowest. The starts brought the free molecule down onto the layer, so a lower form may lie behind a barrier. Another learned potential relaxed the lowest again, with more starts. DFT relaxed 5 of the proposed structures.", "reaction": "SiH3N(CH3)2(g) → SiH3N(CH3)2*", "its_energy_eV": {"covered": {"rev-vdW-DF2": -0.9, "r²SCAN+rVV10": -1.01, "optB88-vdW": -0.94, "RPBE": 0.1, "range": "1.11 eV, 151% of their mean size (0.11 eV without RPBE)", "signs": "differ, but only by RPBE's"}, "clean": {"rev-vdW-DF2": -1.21, "r²SCAN+rVV10": -1.4, "optB88-vdW": -1.24, "RPBE": -0.09}}, "rise_from_the_clean_face_eV": {"rev-vdW-DF2": 0.32, "r²SCAN+rVV10": 0.39, "optB88-vdW": 0.29, "RPBE": 0.19, "range": "0.20 eV, 67% of their mean size (0.10 eV without RPBE)", "signs": "agree"}, "in_rev-vdW-DF2": {"bonded": "N to 1 Si", "bonded_on_the_clean_face": "N to 1 Si", "bonds_to_the_slab_Å": {"N5–Si(l)": [2.03]}, "own_bonds_Å": {"C1–N5": 1.5, "N5–C6": 1.5, "N5–Si10": 1.84, "Si10–H11": 1.48, "Si10–H12": 1.48, "Si10–H13": 1.5}, "bader_charge_e": -0.03, "bader_charges_e": {"C1": 0.25, "N5": -1.5, "C6": 0.25, "Si10": 2.7}, "work_function_eV": {"the_layer_alone": 4.85, "with_it": 3.64}, "wavenumbers_cm-1": "30 65 75 139 190 209 243 261 265 290 330 413 584 628 668 857 870 888 928 990 1076 1094 1153 1203 1385 1410 1421 1429 1440 1447 2136 2202 2228 2922 2925 2997 3000 3011 3022", "structure_Å": "C1 0.00 0.00 2.66; H2 -0.02 0.21 3.74; H3 -0.89 0.43 2.18; H4 0.89 0.45 2.21; N5 0.02 -1.48 2.44; C6 -1.23 -2.09 3.00; H7 -1.22 -3.17 2.83; H8 -1.30 -1.87 4.07; H9 -2.10 -1.66 2.47; Si10 1.48 -2.21 3.27; H11 1.45 -3.68 3.07; H12 2.70 -1.52 2.79; H13 1.22 -1.87 4.71; Si(l) 0.16 -1.97 0.48"}, "doubts": ["Some of these results are doubtful; see the notes after them."], "notes_on_the_results": {"doubts": ["In rev-vdW-DF2 1 of 5 starts of SiH3N(CH3)2* on the clean face didn't stay as they were. The lowest of those became SiH2N(CH3)2* + H*, 0.48 eV below the given state, which may be short-lived.", "On PET-MAD 13 of 112 starts of SiH3N(CH3)2* on the clean face broke up, so it may split as it lands. Its state is only the lowest that stayed whole."]}, "run_times": ["a search for a fragment's layers with the learned potential PET-MAD (111 atoms): 1,681 s on 16 vCPUs (AMD EPYC).", "anneals by molecular dynamics, and relaxations with a learned potential, and not DFT (93 atoms): 109 s on one shared H100.", "relaxations with a learned potential, and not DFT, 2 runs (93 to 106 atoms): 1 to 27 s each on one shared H100.", "rev-vdW-DF2 relaxation of a slab in our DFT code, 7 runs (93 to 106 atoms): 56 to 537 s each on 16 vCPUs (AMD EPYC, Intel Xeon).", "rev-vdW-DF2 single point on a slab in our DFT code, with a search for lower electronic states, 3 runs (93 to 106 atoms): 19 to 288 s each on 16 vCPUs (AMD EPYC).", "a search for a fragment's poses with the learned potential PET-MAD (106 atoms): 709 s on 16 vCPUs (AMD EPYC).", "r²SCAN+rVV10 single point on a slab in our DFT code, with a search for lower electronic states, 2 runs (93 to 106 atoms): 116 to 608 s each on 16 vCPUs (AMD EPYC, Intel Xeon).", "optB88-vdW single point on a slab in our DFT code, with a search for lower electronic states, 2 runs (93 to 106 atoms): 39 to 104 s each on 16 vCPUs (AMD EPYC, Intel Xeon).", "RPBE single point on a slab in our DFT code, with a search for lower electronic states, 2 runs (93 to 106 atoms): 47 to 61 s each on 16 vCPUs (AMD EPYC, Intel Xeon).", "rev-vdW-DF2 force constants of an adsorbate by finite differences in our DFT code, 3 runs (106 atoms): 383 to 1,749 s each on 16 vCPUs (AMD EPYC, Intel Xeon)."]}